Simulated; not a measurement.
{"formula": "K2SrCdSb2", "space_group": "Pmc2_1", "property": "effective masses", "method": {"name": "r²SCAN+rVV10 without spin–orbit coupling or phonons, as the bare bands' conductivity masses, averaged over each edge's carriers at 300 K", "program": "The DFT code and BoltzTraP2 26.3.1", "known_error": "In our tests against HSE06 with spin–orbit coupling, r²SCAN's mean masses were 8% off for the electrons of 12 semiconductors and 13% off for the holes of nine, which were mostly too light."}, "notes": ["A carrier's mass is the harmonic mean over directions.", "The distance to the next band is the least at one k-point, among the states within 0.1 eV of the edge.", "Spin–orbit coupling on its heavy atoms can change the masses markedly.", "The remaining notes are on the crystal's structure and ground state.", "Without spin–orbit coupling, a narrow gap in r²SCAN+rVV10 of a compound of Sb, Te, Hg or Tl can be too wide as well as too narrow.", "With spin–orbit coupling a gap in r²SCAN+rVV10 is usually too narrow, so it needn't be nearer the real one than the gap without."], "values": {"electron_mass_mₑ": 0.15, "electron_masses_by_direction_mₑ": {"along a": 0.11, "along c": 0.17, "along b": 0.23}, "electron_density_of_states_mass_mₑ": 0.15, "effective_density_of_conduction_states_at_300_K_per_cm3": 1.4e+18, "conduction_bottom_at": "Γ", "distance_to_the_next_conduction_band_eV": 0.83, "hole_mass_mₑ": 0.62, "hole_masses_by_direction_mₑ": {"along c": 0.4, "along a": 0.5, "along b": 3.3}, "hole_density_of_states_mass_mₑ": 1.0, "effective_density_of_valence_states_at_300_K_per_cm3": 2.7e+19, "valence_top_at": "Γ", "distance_to_the_next_valence_band_eV": 0.0}, "structure": {"cell": {"a": 4.938, "b": 9.835, "c": 8.186}, "sites": [["K", "2a", 0, 0.1617, 0], ["K", "2b", 0.5, 0.0768, 0.3144], ["Sr", "2a", 0, 0.4542, 0.3439], ["Cd", "2b", 0.5, 0.3241, 0.6886], ["Sb", "2a", 0, 0.1841, 0.5908], ["Sb", "2b", 0.5, 0.39, 0.0582]], "relaxed_in": "r²SCAN+rVV10", "starting_structure": "a calculated one from the Materials Project"}, "ground_state": {"method": "r²SCAN+rVV10", "program": "dft", "energy_above_hull_meV_per_atom": 0, "magnetic_order": "none"}, "run_times": {"this_property": ["r²SCAN+rVV10 single point with band energies, 6 runs (12 atoms, 60 k-points): from 29 s (bands at 36 k-points) to 2.4 min (bands at 320 k-points) on 16 vCPUs, summing to 8.2 min.", "r²SCAN+rVV10 single point with band energies (12 atoms, 60 k-points, bands at 1 k-point): 42 s on 4 vCPUs (Intel Xeon).", "BoltzTraP2, band interpolation and Boltzmann transport (12 atoms, 4 bands, 604 irreducible k-points): 16 s on 4 vCPUs (AMD EPYC).", "Together these used 2.2 vCPU-hours."]}}